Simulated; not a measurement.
{"material": "amorphous Al₀.₇Ta₀.₃O₁.₈ on Si", "family": "amorphous insulators on silicon, germanium and other cubic channels", "design": {"channel": "Si", "host": "Al", "guest": "Ta", "share": 0.3, "nitrogen": 0}, "what": "one cell of amorphous Al₀.₇Ta₀.₃O₁.₈", "formula": "Al28Ta12O72", "method": "Quenched from the melt with the learned potential PET-MAD, which also gave the vibrations, and relaxed with its cell in r²SCAN (our DFT code). The gap with vibrations is from one snapshot, so its difference from the gap at rest is noisy. A gap is at Γ. It passes over one filled level for every 20 anions, and up to as many empty ones that are spread over fewer than ten atoms. The number of empty levels that are passed over is 2 in r²SCAN, 2 in HSE06, and in dielectric-dependent PBE0 2 at rest and 0 in the snapshot. So those four gaps may not all end on the same level. With no empty level passed over in each, and the same filled ones, the gaps would be 4.27, 5.47, 6.88 and 6.61 eV. Our DFT code is version 0.2.0, and VASP is version 6.6.1, in our patched build r10. PET-MAD gives forces in two ways, as the gradient of its energy and by a quicker direct prediction, which needn't agree with it. This cell was quenched with the gradient, and the glasses in the method's own check against measurements with the direct forces. The optical permittivity is from r²SCAN in VASP.", "check_against_measurements": {"summary": "This method failed its check, against internal photoemission from one group on 12 channels and photoemission from seven groups on silicon. Between channels, a change in the insulator's conduction edge over the channel's valence edge was 0.68 eV off (root mean square), where 0.5 was allowed and predicting no change gives 0.70. A change of insulator was 0.69 eV off for electrons, against 0.64, and 0.87 for holes, against 0.92. Without silica, both were about twice as far off as predicting no change. Against internal photoemission, the conduction edges of insulators other than silica lay 0.5 eV too low on silicon, on average, and 0.5 eV too high on germanium. Barriers for holes were 0.7 eV too high on average, and Al₂O₃'s and HfO₂'s on silicon 0.9 to 2.3 eV too high. Nine of the alloy channels weren't compared, SiGe among them. The channel's gap, which the barrier for electrons subtracts, is unchecked, as are the density, the permittivity and the bonds.", "properties": {}}, "caveats": ["By our own rule, a cell is partly crystallised if its cations' strongest Bragg peak is over half a perfect crystal's. Glassy ones have 0.15 to 0.4 of it, and some lie between.", "The hybrid's gaps of these glasses can miss those of real films by about 2 eV either way. Silica's is 9.9 eV against a measured 8.9 (Afanas'ev and Stesmans, 2000)."], "quench_ps": 13.8, "partly_crystallised": false, "density_g_cm3": 4.902, "optical_permittivity_zz": 3.187, "gap_ev": {"r2scan": 4.478, "hse06": 5.632, "dielectric_dependent_pbe0": 7.032, "dielectric_dependent_pbe0_with_vibrations": 6.614}, "cations": {"Al": {"anions_around": 4.464, "median_bond_angstrom": 1.802}, "Ta": {"anions_around": 5.833, "median_bond_angstrom": 1.947}}, "largest_force_left_ev_angstrom": 0.046, "structure_from_learned_potential": {"lattice_angstrom": [[11.181, 0.0, 0.0], [0.0, 11.181, 0.0], [0.0, 0.0, 11.181]], "sites_fractional": [["Al", 0.4433, 0.9538, 0.7055], ["O", 0.8939, 0.0895, 0.1012], ["Ta", 0.649, 0.5525, 0.0254], ["O", 0.061, 0.9968, 0.3596], ["Ta", 0.6603, 0.4745, 0.4558], ["Al", 0.4316, 0.5123, 0.1875], ["Al", 0.4096, 0.499, 0.9319], ["O", 0.4871, 0.6021, 0.6808], ["O", 0.6699, 0.2783, 0.7067], ["O", 0.0434, 0.8993, 0.1379], ["O", 0.8457, 0.869, 0.0256], ["Al", 0.6801, 0.981, 0.7741], ["Ta", 0.1426, 0.9799, 0.6536], ["O", 0.7208, 0.6782, 0.7715], ["O", 0.8855, 0.2492, 0.6648], ["O", 0.1098, 0.3631, 0.5634], ["O", 0.4381, 0.9984, 0.5541], ["Ta", 0.7979, 0.3518, 0.8029], ["O", 0.403, 0.2567, 0.6579], ["Al", 0.7994, 0.2423, 0.3029], ["O", 0.3057, 0.2018, 0.8875], ["O", 0.1907, 0.7231, 0.1888], ["Al", 0.197, 0.6512, 0.0463], ["Al", 0.8343, 0.6075, 0.6905], ["O", 0.1374, 0.0214, 0.9417], ["O", 0.9069, 0.7073, 0.5781], ["O", 0.521, 0.0739, 0.7709], ["O", 0.9954, 0.7846, 0.3219], ["O", 0.1858, 0.0634, 0.1838], ["O", 0.1059, 0.6, 0.4409], ["Al", 0.1733, 0.2546, 0.4626], ["Ta", 0.4601, 0.2185, 0.8398], ["O", 0.2317, 0.9548, 0.5242], ["O", 0.8105, 0.8859, 0.7742], ["O", 0.0743, 0.2126, 0.0312], ["Al", 0.2521, 0.9191, 0.915], ["Al", 0.9629, 0.6769, 0.4297], ["O", 0.6769, 0.2252, 0.2059], ["Ta", 0.6029, 0.7531, 0.2816], ["O", 0.9336, 0.6564, 0.1259], ["O", 0.9058, 0.3158, 0.2093], ["O", 0.5184, 0.8351, 0.4005], ["Al", 0.2836, 0.1719, 0.2598], ["Al", 0.0617, 0.0503, 0.0799], ["O", 0.7561, 0.3376, 0.4215], ["O", 0.8957, 0.4758, 0.754], ["Al", 0.2111, 0.4003, 0.2249], ["Al", 0.4357, 0.1609, 0.5317], ["Al", 0.5672, 0.693, 0.7796], ["Ta", 0.4203, 0.4512, 0.6642], ["O", 0.3163, 0.1895, 0.4295], ["Al", 0.1439, 0.4723, 0.8268], ["O", 0.557, 0.6143, 0.1716], ["O", 0.7662, 0.4802, 0.1276], ["Ta", 0.9193, 0.5107, 0.1998], ["Al", 0.1479, 0.5182, 0.5691], ["Al", 0.372, 0.898, 0.4349], ["O", 0.0865, 0.4798, 0.176], ["Al", 0.767, 0.0072, 0.0375], ["O", 0.1136, 0.5797, 0.7088], ["O", 0.0955, 0.3256, 0.8103], ["O", 0.4432, 0.1338, 0.2203], ["O", 0.8408, 0.1334, 0.4192], ["O", 0.7174, 0.0558, 0.9024], ["O", 0.7238, 0.6911, 0.996], ["O", 0.8837, 0.5584, 0.3549], ["O", 0.5269, 0.2131, 0.9952], ["O", 0.5239, 0.4033, 0.2766], ["O", 0.514, 0.6199, 0.9134], ["O", 0.1548, 0.2814, 0.3119], ["O", 0.4853, 0.388, 0.8254], ["O", 0.3002, 0.4836, 0.8151], ["O", 0.9348, 0.7088, 0.8123], ["O", 0.6242, 0.9935, 0.117], ["Al", 0.2167, 0.648, 0.3296], ["O", 0.6312, 0.6216, 0.3852], ["O", 0.3234, 0.5548, 0.0594], ["Ta", 0.7288, 0.1909, 0.5686], ["Ta", 0.1565, 0.8974, 0.2721], ["O", 0.478, 0.8126, 0.1749], ["O", 0.2595, 0.783, 0.3936], ["O", 0.6963, 0.4518, 0.8935], ["O", 0.9725, 0.9557, 0.5884], ["O", 0.7569, 0.8069, 0.249], ["O", 0.1133, 0.1255, 0.7427], ["O", 0.8616, 0.2858, 0.9379], ["O", 0.3335, 0.9596, 0.2904], ["O", 0.3021, 0.5207, 0.29], ["O", 0.09, 0.8319, 0.7242], ["O", 0.1043, 0.5756, 0.938], ["Al", 0.9066, 0.807, 0.1709], ["Al", 0.0438, 0.256, 0.6687], ["O", 0.7194, 0.0426, 0.631], ["O", 0.5838, 0.1863, 0.4889], ["O", 0.2995, 0.4936, 0.5615], ["O", 0.553, 0.8522, 0.7562], ["Al", 0.0937, 0.6985, 0.8241], ["O", 0.5031, 0.431, 0.0557], ["Al", 0.8119, 0.7743, 0.8933], ["Al", 0.9686, 0.0558, 0.4655], ["Ta", 0.4626, 0.9728, 0.1411], ["Al", 0.9276, 0.8312, 0.6832], ["O", 0.745, 0.5251, 0.5833], ["O", 0.2018, 0.7698, 0.9309], ["O", 0.077, 0.1502, 0.5336], ["O", 0.3269, 0.3076, 0.1695], ["Al", 0.1476, 0.1844, 0.8913], ["O", 0.3787, 0.9584, 0.9997], ["O", 0.293, 0.9447, 0.7596], ["Ta", 0.5254, 0.2766, 0.16], ["Al", 0.926, 0.2414, 0.0706], ["O", 0.5271, 0.4183, 0.5327]]}, "structure_after_r2scan": {"lattice_angstrom": [[11.039, -0.111, 0.094], [-0.111, 11.442, -0.097], [0.094, -0.097, 10.942]], "sites_fractional": [["Al", 0.4479, 0.9546, 0.7028], ["O", 0.8998, 0.09, 0.1062], ["Ta", 0.6433, 0.5561, 0.026], ["O", 0.0506, 0.9908, 0.3601], ["Ta", 0.6793, 0.4793, 0.4606], ["Al", 0.4271, 0.5051, 0.1887], ["Al", 0.406, 0.4966, 0.9273], ["O", 0.4852, 0.6046, 0.6742], ["O", 0.6641, 0.2712, 0.7196], ["O", 0.0458, 0.8965, 0.1359], ["O", 0.8444, 0.8709, 0.0301], ["Al", 0.6852, 0.9843, 0.775], ["Ta", 0.1425, 0.9791, 0.659], ["O", 0.7188, 0.6779, 0.7771], ["O", 0.8835, 0.2555, 0.6672], ["O", 0.1096, 0.3638, 0.5629], ["O", 0.4367, 0.0, 0.5495], ["Ta", 0.8016, 0.3537, 0.8089], ["O", 0.4031, 0.2562, 0.6506], ["Al", 0.7984, 0.2408, 0.3048], ["O", 0.3169, 0.2019, 0.8838], ["O", 0.1919, 0.723, 0.1869], ["Al", 0.1993, 0.651, 0.0425], ["Al", 0.8421, 0.6072, 0.7059], ["O", 0.1411, 0.0199, 0.9379], ["O", 0.9057, 0.7061, 0.5817], ["O", 0.5273, 0.0721, 0.7693], ["O", 0.9958, 0.7794, 0.3235], ["O", 0.1876, 0.0609, 0.1882], ["O", 0.1016, 0.596, 0.4374], ["Al", 0.1682, 0.2563, 0.4572], ["Ta", 0.4728, 0.2243, 0.8267], ["O", 0.2266, 0.9625, 0.5202], ["O", 0.8078, 0.883, 0.7763], ["O", 0.0821, 0.2089, 0.0333], ["Al", 0.254, 0.9165, 0.9153], ["Al", 0.9603, 0.6733, 0.4314], ["O", 0.6751, 0.2264, 0.207], ["Ta", 0.6023, 0.7483, 0.288], ["O", 0.9278, 0.6551, 0.1296], ["O", 0.9038, 0.3177, 0.2107], ["O", 0.5105, 0.822, 0.4104], ["Al", 0.2791, 0.1814, 0.2499], ["Al", 0.065, 0.0482, 0.0811], ["O", 0.7596, 0.3346, 0.4277], ["O", 0.906, 0.4774, 0.7675], ["Al", 0.2045, 0.4025, 0.2172], ["Al", 0.4298, 0.1583, 0.5241], ["Al", 0.5639, 0.6954, 0.7771], ["Ta", 0.4216, 0.4544, 0.6568], ["O", 0.3109, 0.1897, 0.4217], ["Al", 0.1361, 0.4734, 0.8231], ["O", 0.5494, 0.6119, 0.1799], ["O", 0.7581, 0.48, 0.1296], ["Ta", 0.9126, 0.5103, 0.1979], ["Al", 0.149, 0.5155, 0.5629], ["Al", 0.3685, 0.8938, 0.4366], ["O", 0.0801, 0.4779, 0.1682], ["Al", 0.7706, 0.0086, 0.0421], ["O", 0.1143, 0.5816, 0.7038], ["O", 0.098, 0.3245, 0.8125], ["O", 0.4365, 0.1375, 0.209], ["O", 0.8372, 0.133, 0.4186], ["O", 0.7279, 0.0583, 0.9044], ["O", 0.7186, 0.6956, 0.0067], ["O", 0.8739, 0.5541, 0.3607], ["O", 0.5429, 0.2266, 0.9829], ["O", 0.519, 0.4003, 0.2738], ["O", 0.5107, 0.6195, 0.9124], ["O", 0.15, 0.2842, 0.305], ["O", 0.4849, 0.3945, 0.8171], ["O", 0.2958, 0.4825, 0.8087], ["O", 0.9332, 0.7095, 0.8176], ["O", 0.628, 0.0027, 0.1245], ["Al", 0.2144, 0.6494, 0.3274], ["O", 0.6378, 0.6211, 0.3944], ["O", 0.3179, 0.55, 0.0573], ["Ta", 0.7259, 0.192, 0.5708], ["Ta", 0.1537, 0.8956, 0.2751], ["O", 0.4941, 0.8146, 0.171], ["O", 0.2508, 0.783, 0.3989], ["O", 0.6978, 0.4567, 0.8935], ["O", 0.9715, 0.9571, 0.5939], ["O", 0.7572, 0.8081, 0.2584], ["O", 0.1166, 0.1283, 0.7397], ["O", 0.8633, 0.2906, 0.9454], ["O", 0.339, 0.9495, 0.288], ["O", 0.2949, 0.5207, 0.2891], ["O", 0.0893, 0.8307, 0.7241], ["O", 0.1012, 0.579, 0.9357], ["Al", 0.905, 0.8048, 0.1736], ["Al", 0.0445, 0.2555, 0.6689], ["O", 0.7267, 0.045, 0.6294], ["O", 0.5825, 0.1818, 0.4872], ["O", 0.3021, 0.4918, 0.5496], ["O", 0.5519, 0.8518, 0.7541], ["Al", 0.0947, 0.6983, 0.8219], ["O", 0.5003, 0.4339, 0.0517], ["Al", 0.8063, 0.7757, 0.8981], ["Al", 0.9619, 0.0552, 0.4694], ["Ta", 0.4644, 0.9708, 0.1442], ["Al", 0.9266, 0.8307, 0.6833], ["O", 0.7574, 0.5173, 0.599], ["O", 0.206, 0.7686, 0.9278], ["O", 0.0684, 0.1564, 0.529], ["O", 0.3238, 0.3129, 0.1607], ["Al", 0.1572, 0.1861, 0.8896], ["O", 0.3823, 0.9538, 0.9997], ["O", 0.2951, 0.9428, 0.7572], ["Ta", 0.5266, 0.2778, 0.1545], ["Al", 0.9323, 0.2395, 0.0734], ["O", 0.5412, 0.4176, 0.5328]]}, "run_times": ["r²SCAN and HSE06 on the channel's crystal in our DFT code (8 atoms): 26 s on 16 vCPUs (Intel Xeon).", "melt and quench of the insulator on the channel with PET-MAD, 10 runs (227 atoms): 922 to 2,918 s each on 16 vCPUs (AMD EPYC).", "r²SCAN relaxation of the stack in our DFT code, 10 runs (227 atoms): 101 to 297 s each on 16 vCPUs (AMD EPYC, Intel Xeon).", "melt, quench and vibrations of the glass with PET-MAD, on its energy's gradient, 6 runs (112 atoms): 3,404 to 3,529 s each on 4 vCPUs (AMD EPYC).", "r²SCAN relaxation of the glass in our DFT code, 6 runs (112 atoms): 133 to 341 s each on 16 vCPUs (AMD EPYC, Intel Xeon).", "levels of the glass in our DFT code, once with HSE06 and twice with dielectric-dependent PBE0, 6 runs (112 atoms): 190 to 817 s each on 16 vCPUs (AMD EPYC, Intel Xeon)."]}